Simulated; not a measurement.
{"formula": "AmAtF", "space_group": "P4/nmm", "property": "magnetic ordering temperature, exchange couplings and magnons", "method": {"name": "r²SCAN+rVV10 fit to collinear orders' energies, with a classical Monte Carlo", "program": "The DFT code and UppASD 6.0.2", "known_error": "Our tests had too few crystals with such spins to give its error."}, "notes": ["The couplings are from the energies of collinear orders, with the relaxed crystal held. 14 runs were made, in cells of up to 24 atoms. The k-meshes have 32 to 100 points.", "The Curie–Weiss temperature is much rougher than an ordering temperature, and can have the wrong sign where couplings compete.", "With the same couplings, quantum spins S would have mean-field and Curie–Weiss temperatures (S + 1)/S times as large as these classical ones.", "The remaining notes are on the crystal's structure and ground state.", "Nearly all the compounds of Am and At from which the hull is built are copies of like elements' compounds, so a missing competing phase is likelier than usual.", "Spin–orbit coupling, left out unless a result names it, is strong in At. In our r²SCAN tests it raised four astatides' formation energies by 0.2 eV per At atom, lowered KAtF₄'s by as much, and narrowed the astatides' gaps by up to 0.9 eV.", "A partly filled 5f shell has several states in r²SCAN, and a calculation can end in one that is up to 0.1 eV per atom above the lowest, with another gap and another ranking of the magnetic orders. In our tests against measurement, r²SCAN bound trivalent americium too weakly, by about 0.8 eV for each Am atom, and tetravalent by 0.4. So it can make americium divalent where it really isn't.", "The ground state's moments on americium are the spins alone, without the orbital moments that spin–orbit coupling brings. In trivalent americium, the usual kind, the orbital moment cancels the spin, so americium may really have no moment.", "r²SCAN puts the filled 5f levels of americium too high and the empty ones too low, so the real gap may be much wider than r²SCAN's.", "The ground state's two gaps alone don't show whether spin–orbit coupling has inverted the bands.", "With spin–orbit coupling a gap in r²SCAN+rVV10 is usually too narrow, unless the bands are inverted, so it needn't be nearer the real one than the gap without.", "r²SCAN+rVV10 can choose the wrong magnetic order, or give one to a crystal that really has none."], "caution": "Some of these results are doubtful; see the notes after them.", "values": {"neel_temperature_K": null}, "structure": {"origin_choice": 2, "cell": {"a": 4.239, "c": 9.155}, "sites": [["Am", "2c", 0.25, 0.25, 0.1511], ["At", "2c", 0.25, 0.25, 0.6676], ["F", "2a", 0.75, 0.25, 0]], "relaxed_in": "r²SCAN+rVV10", "starting_structure": "a guess, made by putting other elements into another crystal's structure, with its cell estimated from like compounds, by learned potentials and a fit to DFT's volumes"}, "ground_state": {"method": "r²SCAN+rVV10", "program": "dft", "energy_above_hull_meV_per_atom": 0, "magnetic_order": "antiferromagnetic"}, "notes_on_the_results": {"notes": ["Because of the f moments of Am, none of the figures below is given as a value.", "They are fitted to E = −Σ J e·e over pairs of unit vectors, so a positive J favours parallel spins. There are 5 couplings, out to 7.3 Å, which take in those of longer bonds. Of the couplings, 1 is too small to tell from none, and taken as none. The fit misses the energies by 0.22 meV per spin, where those energies span 7.3 meV per spin. So large a misfit could hide weak couplings that matter, so the results are rough. The spins are Am 7.0 μB, by the orders' net moments. Spin–orbit coupling is left out, and the functional describes the f moments of Am badly, so what follows may be far from the truth.", "The chief couplings in meV, each with the first atom's number of such neighbours and how their spins lie: Am–Am −1.06 (4 at 4.08 Å, half opposed), −1.16 (4 at 4.24 Å, opposed), +0.80 (4 at 5.99 Å, parallel), +0.23 (4 at 7.06 Å, half opposed).", "All of one atom's couplings add up to: Am +7.85 meV. In such a sum each counts as positive where it favours this order. In the model, parallel spins lie 6.3 meV per spin above this order, with the structure held.", "In the model this order is stable against every small turn, so no spiral, canting or other order lies lower.", "In a classical Monte Carlo (UppASD) it orders at 15 K, against 30 K in mean field. In one direction its order has next to no stiffness, since its layers or chains are hardly coupled or since couplings cancel, and a lone layer or chain of such spins never quite orders. So the Monte Carlo's figure is only an estimate: the temperature at which the order spreads across the finite sample that was simulated, or across one of its layers. Whether and where the real crystal orders would depend on its anisotropy and on quantum fluctuations, which are left out. The Curie–Weiss temperature is −18 K for these classical spins.", "Magnons, by UppASD's linear spin-wave theory without anisotropy: their band is 3.3 meV wide, and the lowest branch's long waves travel at up to 0.80 km/s. Another branch, with little or no gap, reaches 1.2 km/s, by the same theory in our own scripts. The second is taken as the magnons' speed."]}, "run_times": {"this_property": ["r²SCAN+rVV10 single point, 8 runs (spin-polarised): from 37 s (6 atoms, 100 k-points) to 2.5 min (12 atoms, 60 k-points) on 4 vCPUs (Intel Xeon), summing to 12 min.", "r²SCAN+rVV10 single point, 6 runs (spin-polarised): from 23 s to 2.5 min (both of those: 24 atoms, 36 k-points) on 16 vCPUs, summing to 7.2 min.", "UppASD, classical Heisenberg Monte Carlo temperature scan with the model's ground state and spin waves (4 spins and 32 couplings per cell, supercells of some thousands of spins): 45 s on 16 vCPUs (AMD EPYC).", "Together these used 2.9 vCPU-hours."]}}